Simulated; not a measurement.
{"material": "amorphous SiO₂/largely crystalline HfO₂ with an oxide layer of 50% Lu and 50% Tl", "family": "dipole layers between amorphous silica and largely crystalline hafnia", "design": {"dopant": "Tl", "codopant": "Lu", "share": 50}, "added_cations_1e14_per_cm2": {"Lu": 3.63, "Tl": 3.63}, "method": "Learned potentials made this structure. NEP89 quenched the two films, and PET-MAD relaxed them, and then, with every mass set to 25 u, melted the middle of the stack at 5000 K, held it at 3200 K for 4.5 ps, cooled it to 1400 K in 9 ps and then to 100 K, and relaxed it. r²SCAN at 500 eV (PAW, Γ point, dipole correction) then relaxed it for up to 12 steps, towards 0.12 eV/Å. Atoms tagged 0 stayed where the potentials put them, and those tagged 2 moved as one body. The undoped stacks' and crystalline oxides' values were calculated beforehand in the DFT code, with the same PAW files. A threshold shift is the vacuum step of a blank, which is the same stack with a layer of HfO₂, less this stack's.", "check_against_measurements": "This method missed its check: for six elements, differences between mean shifts were 0.32 V off, where 0.25 was allowed and predicting no change gives 0.44. That supports a large change's direction, and not its size. The other quantities are unchecked. No measured shift was compared for Lu. No measured shift was compared for Tl.", "limits": "There is no silicon channel, gate metal or fixed charge, and the layer was put at the interface by hand. The potentials have no explicit long-range electrostatics. PET-MAD's energies favour large dipoles more than r²SCAN's do, so it probably exaggerates differences between layers. The slab's free faces can set its gap. The melt's height is fixed by an assumed volume for each oxide, which the added thickness mostly repeats.", "note": "This is one small glass. Its step scatters from glass to glass by 0.6 to 1.2 V, depending on the layer, so only the mean of many is a prediction. A state's shares are as the DFT code divides it among the atoms, and another division would give other shares.", "zero_of_the_shifts": "The blank only adds HfO₂ to HfO₂, which should shift nothing, yet its vacuum step lies 0.26 ± 0.05 V from that of the stack with no layer, for an unknown cause. So the zero of these shifts is unsure by about that much, and those from the blank were mostly more negative than the measured ones.", "threshold_shift_of_all_cells_V": {"mean": -0.734, "standard_error": 0.084, "cells": 125, "mean_from_the_stack_with_no_layer": -0.454}, "r2SCAN": {"vacuum_step_hafnia_less_silica_eV": 0.17, "slab_gap_eV": 3.075, "highest_filled_state_shares": {"O": 0.95, "Si": 0.0, "Hf": 0.05, "Tl": 0.0, "Lu": 0.0}, "lowest_empty_state_shares": {"O": 0.35, "Si": 0.02, "Hf": 0.06, "Tl": 0.55, "Lu": 0.02}, "threshold_shift_V": -0.937, "largest_force_left_eV_per_angstrom": 0.262, "dopants": {"Lu": {"effective_coordination_number": 4.61, "oxygen_bond_angstrom": 2.161, "share_of_its_oxygens_on_Si": 0.53, "share_of_its_oxygens_on_Hf": 0.47}, "Tl": {"effective_coordination_number": 2.9, "oxygen_bond_angstrom": 2.531, "share_of_its_oxygens_on_Si": 0.46, "share_of_its_oxygens_on_Hf": 0.54}}, "Si_O_Si_bridges": 42, "oxygens_on_one_Si": 11, "O_O_bonds": 0}, "structure_from_the_learned_potentials": {"cell_angstrom": [10.5, 10.5, 29.0], "elements": "O Si Si O O Si Si O O Si O O O O O O Si Si O O O O O Si O O O O O Si O O Si Si Si O O O O O Si O Si O O Si O Si O O O O O O Si Si Si O Si O Si O O O O O Si Si Si O O O O O Hf O O O O O Hf O Hf O Hf O O O O Hf O O O O O Hf O Hf Hf O Hf O O Hf Hf O O O O Hf O O Hf O O Hf Hf O Hf Hf O Hf Hf O O O Hf O O O O Hf O Hf O O Hf Hf O O O O O O O O Tl O O O Tl Lu Lu Lu Tl Tl O O Lu O", "tags": "1000100101101101111100110000111110100111001011001001100111001011001001112222122121212212112222211222212112121122122112121111112121122112221111111111111111111111", "positions_angstrom": [[9.882, 3.295, 12.876], [0.858, 0.258, 6.519], [0.683, 7.931, 6.171], [0.767, 7.976, 7.801], [6.763, 4.141, 12.37], [5.648, 7.048, 6.426], [1.409, 3.101, 6.584], [10.263, 5.57, 11.387], [6.904, 7.275, 5.373], [3.453, 2.016, 11.925], [1.136, 3.638, 10.775], [8.52, 2.298, 8.047], [4.875, 2.53, 11.498], [10.466, 8.06, 15.078], [2.857, 6.079, 7.891], [3.076, 0.448, 12.184], [1.195, 6.363, 11.739], [6.414, 2.594, 11.978], [6.748, 9.303, 14.359], [2.078, 9.447, 10.084], [10.346, 3.455, 6.326], [1.143, 9.414, 5.637], [2.78, 3.0, 13.009], [1.939, 0.28, 10.978], [4.306, 6.373, 5.77], [8.108, 4.556, 6.825], [7.948, 8.412, 7.458], [8.141, 2.042, 5.573], [4.573, 4.774, 13.665], [7.954, 2.875, 9.475], [6.372, 6.623, 13.625], [1.901, 6.645, 10.304], [5.836, 7.886, 10.467], [8.178, 8.204, 5.837], [9.868, 7.404, 13.73], [1.36, 10.481, 8.042], [1.685, 6.778, 5.643], [2.753, 1.852, 10.332], [6.244, 9.177, 9.465], [0.517, 0.764, 11.387], [8.206, 0.493, 6.127], [6.148, 6.028, 7.574], [6.181, 5.011, 13.692], [6.993, 0.261, 7.222], [2.253, 5.584, 12.64], [10.184, 3.881, 11.44], [1.627, 2.932, 8.171], [8.802, 3.104, 6.65], [10.016, 8.973, 9.7], [5.395, 8.51, 7.155], [6.852, 3.969, 9.076], [9.201, 3.49, 10.252], [4.462, 7.061, 9.97], [9.749, 0.4, 6.641], [2.838, 5.842, 6.297], [2.188, 3.292, 9.636], [6.831, 8.129, 13.257], [7.048, 6.879, 10.535], [6.639, 9.308, 7.89], [1.596, 1.596, 5.951], [2.997, 4.533, 13.636], [2.412, 4.269, 6.011], [0.517, 7.643, 12.484], [7.221, 2.003, 10.652], [9.667, 7.594, 5.648], [8.064, 9.692, 5.132], [3.226, 6.102, 9.475], [0.899, 9.18, 8.892], [7.376, 5.182, 8.142], [8.669, 5.923, 8.727], [6.512, 1.598, 13.223], [3.322, 4.461, 9.741], [4.625, 6.495, 22.056], [4.295, 8.244, 23.867], [3.146, 9.995, 23.441], [7.104, 4.745, 23.821], [3.582, 6.51, 18.131], [9.548, 8.248, 23.865], [7.146, 9.998, 21.862], [0.842, 2.871, 18.25], [0.482, 1.245, 22.335], [0.903, 6.452, 17.953], [5.739, 4.744, 22.343], [8.486, 8.249, 19.962], [3.149, 2.995, 23.439], [1.851, 4.75, 23.817], [3.58, 9.858, 18.05], [7.152, 6.489, 21.86], [8.499, 4.695, 19.997], [7.43, 9.988, 19.74], [4.622, 2.995, 22.048], [4.621, 9.998, 22.057], [9.873, 6.499, 22.052], [1.85, 1.245, 23.807], [9.547, 4.75, 23.868], [2.178, 9.993, 19.676], [5.996, 8.224, 20.245], [8.402, 6.495, 23.445], [5.737, 1.247, 22.346], [9.545, 1.241, 23.863], [8.4, 2.996, 23.45], [3.293, 4.75, 19.968], [1.897, 2.999, 21.855], [2.212, 2.98, 19.713], [4.782, 4.779, 18.594], [7.152, 2.996, 21.863], [3.315, 1.242, 19.73], [9.873, 2.999, 22.059], [8.558, 1.23, 20.13], [6.777, 0.747, 14.995], [9.867, 9.995, 22.046], [7.106, 8.245, 23.813], [9.921, 4.663, 18.479], [1.897, 9.992, 21.854], [1.901, 6.495, 21.855], [7.392, 2.963, 19.756], [7.466, 6.479, 19.721], [4.291, 1.25, 23.867], [4.788, 8.202, 18.646], [3.149, 6.494, 23.443], [3.554, 3.116, 18.008], [4.912, 1.222, 18.297], [2.12, 6.504, 19.656], [3.296, 8.235, 20.004], [0.755, 4.789, 20.103], [8.795, 10.129, 18.157], [0.488, 4.749, 22.34], [9.802, 5.839, 14.121], [1.854, 8.247, 23.812], [10.107, 4.464, 16.406], [0.793, 8.221, 20.111], [8.4, 9.994, 23.444], [7.103, 1.249, 23.822], [9.96, 1.227, 18.666], [6.044, 6.496, 18.262], [4.293, 4.741, 23.862], [0.486, 8.249, 22.337], [5.735, 8.246, 22.343], [0.878, 10.137, 18.109], [6.014, 1.229, 20.113], [5.983, 4.754, 20.221], [8.812, 2.894, 18.24], [8.854, 6.402, 18.183], [0.79, 1.204, 20.229], [2.314, 4.734, 15.067], [6.049, 9.889, 18.266], [8.755, 10.397, 11.375], [5.868, 8.57, 11.974], [6.939, 4.421, 14.949], [5.356, 1.142, 16.257], [2.185, 2.503, 16.194], [9.951, 8.282, 18.43], [8.905, 3.796, 14.806], [9.049, 7.114, 10.25], [2.367, 9.665, 15.981], [0.077, 0.805, 14.026], [8.496, 7.948, 12.945], [6.016, 3.061, 18.278], [0.779, 6.044, 15.83], [8.492, 1.657, 15.245]]}, "structure_after_r2SCAN": {"cell_angstrom": [10.5, 10.5, 29.0], "elements": "O Si Si O O Si Si O O Si O O O O O O Si Si O O O O O Si O O O O O Si O O Si Si Si O O O O O Si O Si O O Si O Si O O O O O O Si Si Si O Si O Si O O O O O Si Si Si O O O O O Hf O O O O O Hf O Hf O Hf O O O O Hf O O O O O Hf O Hf Hf O Hf O O Hf Hf O O O O Hf O O Hf O O Hf Hf O Hf Hf O Hf Hf O O O Hf O O O O Hf O Hf O O Hf Hf O O O O O O O O Tl O O O Tl Lu Lu Lu Tl Tl O O Lu O", "tags": "1000100101101101111100110000111110100111001011001001100111001011001001112222122121212212112222211222212112121122122112121111112121122112221111111111111111111111", "positions_angstrom": [[9.814, 3.08, 12.684], [0.858, 0.258, 6.519], [0.683, 7.931, 6.171], [0.767, 7.976, 7.801], [6.954, 3.959, 12.274], [5.648, 7.048, 6.426], [1.409, 3.101, 6.584], [10.332, 5.49, 11.325], [6.904, 7.275, 5.373], [3.755, 1.864, 11.635], [1.182, 3.492, 10.778], [8.52, 2.298, 8.047], [5.061, 2.55, 11.076], [10.402, 7.722, 15.13], [2.857, 6.079, 7.891], [3.609, 0.252, 11.864], [1.256, 6.207, 11.785], [6.508, 2.47, 11.794], [6.849, 9.026, 14.271], [2.185, 9.308, 9.976], [10.346, 3.455, 6.326], [1.143, 9.414, 5.637], [3.079, 2.769, 12.777], [2.214, 0.036, 11.007], [4.306, 6.373, 5.77], [8.108, 4.556, 6.825], [7.948, 8.412, 7.458], [8.141, 2.042, 5.573], [4.696, 4.752, 13.277], [7.998, 2.891, 9.444], [6.572, 6.408, 13.542], [2.02, 6.541, 10.402], [5.871, 7.808, 10.415], [8.178, 8.204, 5.837], [9.876, 7.147, 13.711], [1.36, 10.481, 8.042], [1.685, 6.778, 5.643], [2.836, 1.749, 10.199], [6.258, 9.131, 9.459], [0.946, 0.474, 11.769], [8.206, 0.493, 6.127], [6.148, 6.028, 7.574], [6.291, 4.82, 13.553], [6.993, 0.261, 7.222], [2.163, 5.319, 12.768], [10.208, 3.81, 11.353], [1.627, 2.932, 8.171], [8.802, 3.104, 6.65], [10.065, 9.011, 9.768], [5.395, 8.51, 7.155], [6.852, 3.969, 9.076], [9.264, 3.578, 10.101], [4.514, 6.986, 9.91], [9.749, 0.4, 6.641], [2.838, 5.842, 6.297], [2.23, 3.207, 9.625], [6.935, 7.905, 13.127], [7.087, 6.806, 10.478], [6.639, 9.308, 7.89], [1.596, 1.596, 5.951], [3.203, 4.254, 13.47], [2.412, 4.269, 6.011], [0.632, 7.464, 12.596], [7.439, 1.883, 10.577], [9.667, 7.594, 5.648], [8.064, 9.692, 5.132], [3.272, 6.026, 9.464], [0.899, 9.18, 8.892], [7.376, 5.182, 8.142], [8.672, 5.953, 8.69], [6.316, 1.414, 12.978], [3.356, 4.389, 9.707], [4.982, 5.931, 21.578], [4.652, 7.681, 23.388], [3.504, 9.431, 22.962], [7.461, 4.181, 23.342], [3.911, 5.966, 17.668], [9.905, 7.684, 23.386], [7.504, 9.435, 21.383], [1.154, 2.329, 17.828], [0.84, 0.682, 21.856], [1.223, 5.868, 17.508], [6.097, 4.181, 21.864], [8.827, 7.725, 19.383], [3.507, 2.431, 22.96], [2.209, 4.187, 23.338], [3.868, 9.287, 17.617], [7.51, 5.925, 21.381], [8.848, 4.147, 19.548], [7.75, 9.444, 19.234], [4.98, 2.431, 21.569], [4.978, 9.434, 21.578], [10.231, 5.935, 21.573], [2.208, 0.682, 23.328], [9.904, 4.187, 23.389], [2.461, 9.408, 19.198], [6.357, 7.685, 19.754], [8.76, 5.932, 22.966], [6.095, 0.684, 21.867], [9.902, 0.677, 23.384], [8.758, 2.432, 22.971], [3.648, 4.214, 19.508], [2.254, 2.435, 21.376], [2.546, 2.449, 19.272], [5.107, 4.226, 18.112], [7.51, 2.432, 21.384], [3.62, 0.67, 19.33], [10.23, 2.436, 21.58], [8.88, 0.666, 19.667], [6.692, 0.466, 14.679], [10.224, 9.432, 21.568], [7.463, 7.681, 23.334], [10.263, 4.107, 18.067], [2.254, 9.429, 21.375], [2.259, 5.931, 21.376], [7.71, 2.419, 19.28], [7.81, 5.936, 19.232], [4.649, 0.686, 23.388], [5.116, 7.646, 18.191], [3.506, 5.93, 22.964], [3.862, 2.541, 17.612], [5.142, 0.697, 17.954], [2.47, 5.96, 19.196], [3.648, 7.675, 19.557], [1.115, 4.231, 19.65], [9.107, 9.645, 17.594], [0.845, 4.186, 21.861], [9.774, 5.573, 13.974], [2.211, 7.684, 23.333], [10.446, 3.868, 15.966], [1.132, 7.677, 19.581], [8.758, 9.431, 22.964], [7.461, 0.686, 23.343], [10.293, 0.702, 18.253], [6.374, 5.949, 17.794], [4.651, 4.177, 23.383], [0.844, 7.685, 21.858], [6.093, 7.683, 21.864], [1.185, 9.637, 17.61], [6.348, 0.684, 19.665], [6.335, 4.18, 19.718], [9.133, 2.357, 17.78], [9.17, 5.814, 17.679], [1.133, 0.636, 19.77], [2.723, 4.261, 14.98], [6.346, 9.384, 17.769], [9.184, 10.561, 11.829], [5.892, 8.408, 11.949], [6.902, 4.156, 14.844], [5.162, 0.63, 15.84], [2.452, 1.932, 15.757], [10.274, 7.737, 17.832], [8.903, 3.431, 14.617], [9.103, 7.114, 10.247], [3.282, 9.305, 15.338], [-0.118, -0.238, 15.136], [8.602, 7.776, 12.807], [6.339, 2.468, 17.78], [1.026, 5.502, 15.45], [8.368, 1.357, 14.997]]}, "run_times": ["melt and quench of 2 cells with the learned potential PET-MAD, 64 runs (160 atoms): 1,968 to 5,215 s each on 4 vCPUs (AMD EPYC, Intel Xeon).", "r²SCAN relaxation, 125 runs (160 atoms): 128 to 1,288 s each on 16 vCPUs (AMD EPYC, Intel Xeon).", "HSE06 single point, 4 runs (160 atoms): 514 to 918 s each on 16 vCPUs (AMD EPYC, Intel Xeon)."]}